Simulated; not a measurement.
{"formula": "PtGeSe4", "space_group": "C2/m", "property": "quasiparticle band gap", "method": {"name": "G₀W₀ from r²SCAN with the DFT code's correction for the incomplete basis, without phonons or spin–orbit coupling, but for the values that name the coupling", "program": "The DFT code, with the basis correction from", "known_error": "In our tests on 13 compounds of Ru, Pd, Os, Ir or Pt, G₀W₀ from r²SCAN with the basis correction and the self-energy's diagonal alone missed 8 measured band gaps by 0.1 eV on average (by 13% in the median) and by 0.3 at worst, and was too wide in 5 and too narrow in 3. It lay from 0.12 eV below to 0.54 eV above the 5 measured optical gaps, which excitons can lower, and differed from them by 10% in the median. Spin–orbit coupling was included in those tests."}, "notes": ["For the gap with spin–orbit coupling, each band edge is moved as the coupling moves it in r²SCAN.", "Coordinates of k are in the reciprocal axes of the conventional cell."], "values": {"band_gap_eV": 1.05, "gap_type": "indirect", "valence_top_at": "Γ", "conduction_bottom_at": "zone-boundary point k = (0.5, 0.5, −0.5)", "least_direct_gap_eV": 1.35, "least_direct_gap_at": "Γ", "numerical_error_eV": 0.25, "quasiparticle_weight_at_valence_top": 0.75, "quasiparticle_weight_at_conduction_bottom": 0.76, "gap_between_the_same_states_in_r²SCAN_eV": 0.73, "gap_between_the_same_states_with_bare_exchange_eV": 4.9, "band_gap_with_spin_orbit_eV": 1.0, "least_direct_gap_with_spin_orbit_eV": 1.3}, "structure": {"cell": {"a": 11.786, "b": 3.66, "c": 6.29, "beta": 100.46}, "sites": [["Pt", "2a", 0, 0, 0], ["Ge", "2d", 0, 0.5, 0.5], ["Se", "4i", 0.124, 0, 0.368], ["Se", "4i", 0.382, 0, 0.1223]], "relaxed_in": "r²SCAN+rVV10", "starting_structure": "a calculated one from the Alexandria database"}, "ground_state": {"method": "r²SCAN+rVV10", "program": "dft", "energy_above_hull_meV_per_atom": 0, "band_gap_eV": 0.71, "band_gap_with_spin_orbit_eV": 0.66, "magnetic_order": "none"}, "notes_on_the_results": {"notes": ["G₀W₀ starts from r²SCAN without rVV10, whose gap on this structure is 0.73 eV.", "On 96 k-points, with the screening and the empty bands cut off at 100 eV, G₀W₀'s gap is an unconverged 1.08 eV between the final edge states. Extrapolating the mesh, from 48 and 96 points, changes that by +0.01 eV. The DFT code's own correction for the incomplete basis, taken from two further runs on that finer mesh, one without it and one with it and with the program's own choice of bands and screening cutoff, changes it by −0.04 eV. The numerical error is about ±0.25 eV, mostly from the basis. The basis's share of that error isn't measured for this crystal, but is taken as 40% of the correction, and at least 0.25 eV.", "The compact d levels of Pt converge very slowly with the basis in GW, so where they form a band edge, the gap rests on the DFT code's correction for that basis, and may be off by a few tenths of an eV. Its accuracy isn't established for Pt, where the error may be larger.", "As is usual, this G₀W₀ takes only the self-energy's diagonal, and linearises the quasiparticle equation. The weights Z are from the runs without the basis correction.", "The DFT code gives the quasiparticle levels and their correction for the basis, and our own scripts extrapolate them in k-points and interpolate them onto a denser mesh of k-points."]}, "run_times": {"this_property": ["G₀W₀@r²SCAN quasiparticle energies with their ground state (6 atoms, 48 k-points, 351 bands, 100 eV screening cutoff): 46 s on 4 vCPUs (Intel Xeon).", "G₀W₀@r²SCAN quasiparticle energies with their ground state (6 atoms, 96 k-points, 351 bands, 100 eV screening cutoff): 39 s on 16 vCPUs (Intel Xeon).", "r²SCAN+rVV10 single point with band energies (6 atoms, 200 k-points, bands at 35 k-points): 24 s on 4 vCPUs (Intel Xeon).", "G₀W₀@r²SCAN quasiparticle energies without the basis correction, with their ground state (6 atoms, 96 k-points, 351 bands, 100 eV screening cutoff): 4.0 min on 4 vCPUs (Intel Xeon).", "G₀W₀@r²SCAN quasiparticle energies with the basis correction, with their ground state (6 atoms, 96 k-points, 239 bands, 100 eV screening cutoff): 3.6 min on 4 vCPUs (Intel Xeon).", "r²SCAN single point, 2 runs (6 atoms): 10 s (80 k-points) and 20 s (288 k-points) on 4 vCPUs (Intel Xeon).", "r²SCAN single point with band energies (6 atoms, 200 k-points, bands at 282 k-points): 8 s on 16 vCPUs (AMD EPYC).", "r²SCAN single point with band energies, 2 runs (6 atoms, 200 k-points): 13 s (bands at 15 k-points) and 17 s (bands at 50 k-points) on 4 vCPUs (Intel Xeon).", "r²SCAN+SOC single point with band energies (6 atoms, 120 k-points, with a search for the band edges over many further k-points): 14 s on 16 vCPUs (Intel Xeon).", "Together these used 55 vCPU-minutes."]}}